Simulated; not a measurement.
{"formula": "MnFe3(PO4)4", "space_group": "Pc", "property": "band gap", "method": {"name": "HSE06, without phonons or spin–orbit coupling", "program": "dft", "known_error": "In our tests on 44 magnetic insulators of 3d metals, HSE06 missed the measured gap, mostly an edge of absorption, by 0.7 eV on average, and was usually too wide."}, "notes": ["Whether the gap is direct is left open, since the calculated cell is nearly 2 copies of a smaller one, whose bands it folds together.", "Excitations within a partly filled d shell can absorb light far below this gap.", "The remaining notes are on the crystal's structure and ground state.", "r²SCAN+U can choose the wrong magnetic order, or give one to a crystal that really has none."], "values": {"band_gap_eV": 3.39, "gap_type": null, "least_direct_gap_eV": null, "sizes_of_the_largest_moments_within_atomic_spheres_μB": {"Fe": 4.01, "Mn": 3.29}}, "structure": {"cell": {"a": 7.572, "b": 9.8, "c": 7.562, "beta": 101.16}, "sites": [["Mn", "2a", 0.0093, 0.0339, 0.009], ["Fe", "2a", 0.2013, 0.4759, 0.6955], ["Fe", "2a", 0.5038, 0.025, 0.492], ["Fe", "2a", 0.7018, 0.4752, 0.1974], ["P", "2a", 0.2745, 0.1525, 0.7664], ["P", "2a", 0.4248, 0.3447, 0.4199], ["P", "2a", 0.7751, 0.1556, 0.2721], ["P", "2a", 0.9261, 0.343, 0.921], ["O", "2a", 0.0813, 0.3671, 0.0766], ["O", "2a", 0.1159, 0.1265, 0.612], ["O", "2a", 0.249, 0.0811, 0.9437], ["O", "2a", 0.25, 0.4214, 0.4477], ["O", "2a", 0.3012, 0.3046, 0.7916], ["O", "2a", 0.3912, 0.1937, 0.39], ["O", "2a", 0.4499, 0.0795, 0.7377], ["O", "2a", 0.4537, 0.4193, 0.2441], ["O", "2a", 0.5805, 0.3696, 0.5749], ["O", "2a", 0.621, 0.1318, 0.1141], ["O", "2a", 0.7424, 0.0838, 0.4464], ["O", "2a", 0.7503, 0.4165, 0.9491], ["O", "2a", 0.8053, 0.3081, 0.3015], ["O", "2a", 0.8969, 0.19, 0.8908], ["O", "2a", 0.9512, 0.0832, 0.2437], ["O", "2a", 0.9539, 0.4168, 0.7449]], "relaxed_in": "r²SCAN+U (U = 1.7 eV on Mn and 2.5 eV on Fe)", "starting_structure": "a calculated one from the Materials Project"}, "ground_state": {"method": "r²SCAN+U", "program": "dft", "energy_above_hull_meV_per_atom": 7, "band_gap_eV": 1.95, "magnetic_order": "antiferromagnetic"}, "run_times": {"this_property": ["HSE06 single point with band energies (48 atoms, 20 k-points, bands at 6 k-points, spin-polarised): 2.6 min on 32 vCPUs (Intel Xeon)."]}}